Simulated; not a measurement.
{"series": "Ions by the loss of H from InH₃₋ₙ(OH)ₙ, in the gas", "what_changes": "the number of H ligands that OH replaces, n", "about": "These values are gathered from the members' own records, and the series may have further members that aren't given here. A pair of members is compared in the methods that have both. The methods disagree on it if two put it in opposite orders, each by more than any stated margin, and it's otherwise too close to tell if one is within that margin. Signs are counted likewise. A percentage is null where the mean size is within the margin. Agreement between methods doesn't show that they're right.", "quantities": [{"quantity": "the threshold at 0 K of dissociative attachment, with the electron on what is lost, in eV", "methods_and_checks": ["A threshold is the least energy that an electron has to bring for the parts at rest, with no barrier or resonance calculated, and a negative one means that the step gives out energy. Single points in PySCF, in a triple-zeta basis with diffuse functions (quadruple zeta for CCSD(T)), on ωB97X-D3(BJ) structures, with a shared spin–orbit shift and, unless the value is vertical, zero-point energy. A member may never have been made. Each ion has the lowest form that any start reached. Other isomers weren't searched for, and may lie lower. Thresholds of attachment aren't checked against measurements."], "members": [{"member": "e⁻ + InH3 → InH2 + H⁻", "ωB97M-V": 2.3, "PBE0-D3(BJ)": 2.33, "r²SCAN-D4": 2.25, "B2GP-PLYP-D3(BJ)": 2.44, "CCSD(T)": 2.32}, {"member": "e⁻ + InH2(OH) → InH(OH) + H⁻", "ωB97M-V": 2.21, "PBE0-D3(BJ)": 2.22, "r²SCAN-D4": 2.12, "B2GP-PLYP-D3(BJ)": 2.33, "CCSD(T)": 2.23}, {"member": "e⁻ + InH(OH)2 → In(OH)2 + H⁻", "ωB97M-V": 2.17, "PBE0-D3(BJ)": 2.16, "r²SCAN-D4": 2.06, "B2GP-PLYP-D3(BJ)": 2.29, "CCSD(T)": 2.21}], "agreement": {"margin": 0.05, "all methods": {"on_each_member's_sign": {"agree": 3, "disagree": 0}, "on_each_pair's_order": {"agree": 2, "disagree": 0, "too_close_to_tell": 1}}, "PBE0-D3(BJ) against ωB97M-V": {"on_each_member's_sign": {"agree": 3, "disagree": 0}, "on_each_pair's_order": {"agree": 2, "disagree": 0, "too_close_to_tell": 1}, "mean_difference": 0.01, "mean_absolute_difference_as_percent_of_the_mean_size": 0.7, "mean_absolute_difference_in_changes_between_members_as_percent_of_their_mean_size": 30.8}, "r²SCAN-D4 against ωB97M-V": {"on_each_member's_sign": {"agree": 3, "disagree": 0}, "on_each_pair's_order": {"agree": 2, "disagree": 0, "too_close_to_tell": 1}, "mean_difference": -0.0833, "mean_absolute_difference_as_percent_of_the_mean_size": 3.7, "mean_absolute_difference_in_changes_between_members_as_percent_of_their_mean_size": 46.2}, "B2GP-PLYP-D3(BJ) against ωB97M-V": {"on_each_member's_sign": {"agree": 3, "disagree": 0}, "on_each_pair's_order": {"agree": 2, "disagree": 0, "too_close_to_tell": 1}, "mean_difference": 0.127, "mean_absolute_difference_as_percent_of_the_mean_size": 5.7, "mean_absolute_difference_in_changes_between_members_as_percent_of_their_mean_size": 15.4}, "CCSD(T) against ωB97M-V": {"on_each_member's_sign": {"agree": 3, "disagree": 0}, "on_each_pair's_order": {"agree": 2, "disagree": 0, "too_close_to_tell": 1}, "mean_difference": 0.0267, "mean_absolute_difference_as_percent_of_the_mean_size": 1.2, "mean_absolute_difference_in_changes_between_members_as_percent_of_their_mean_size": 15.4}}}, {"quantity": "the threshold at 0 K of dissociative ionisation, in eV", "methods_and_checks": ["A threshold is the least energy that an electron has to bring for the parts at rest, with no barrier or resonance calculated, and a negative one means that the step gives out energy. Single points in PySCF, in a triple-zeta basis with diffuse functions (quadruple zeta for CCSD(T)), on ωB97X-D3(BJ) structures, with a shared spin–orbit shift and, unless the value is vertical, zero-point energy. A member may never have been made. Each ion has the lowest form that any start reached. Other isomers weren't searched for, and may lie lower. The check that follows covers only the members that are marked as within it. On 16 measured thresholds of dissociative ionisation (of halomethanes, three hydrides and three carbonyls), ωB97M-V is off by a mean of 0.25 eV (2.1%), which passes the limit of 3% that was set beforehand, as do its trends."], "members": [{"member": "e⁻ + InH3 → InH2⁺ + H + 2 e⁻", "ωB97M-V": 9.72, "PBE0-D3(BJ)": 9.62, "r²SCAN-D4": 9.72, "B2GP-PLYP-D3(BJ)": 9.6, "CCSD(T)": 9.72}, {"member": "e⁻ + InH2(OH) → InH(OH)⁺ + H + 2 e⁻", "ωB97M-V": 10.05, "PBE0-D3(BJ)": 9.92, "r²SCAN-D4": 10.02, "B2GP-PLYP-D3(BJ)": 9.94, "CCSD(T)": 10.06}, {"member": "e⁻ + InH(OH)2 → In(OH)2⁺ + H + 2 e⁻", "ωB97M-V": 10.62, "PBE0-D3(BJ)": 10.46, "r²SCAN-D4": 10.55, "B2GP-PLYP-D3(BJ)": 10.51, "CCSD(T)": 10.64}], "agreement": {"margin": 0.05, "all methods": {"on_each_member's_sign": {"agree": 3, "disagree": 0}, "on_each_pair's_order": {"agree": 3, "disagree": 0}}, "PBE0-D3(BJ) against ωB97M-V": {"on_each_member's_sign": {"agree": 3, "disagree": 0}, "on_each_pair's_order": {"agree": 3, "disagree": 0}, "mean_difference": -0.13, "mean_absolute_difference_as_percent_of_the_mean_size": 1.3, "mean_absolute_difference_in_changes_between_members_as_percent_of_their_mean_size": 6.7}, "r²SCAN-D4 against ωB97M-V": {"on_each_member's_sign": {"agree": 3, "disagree": 0}, "on_each_pair's_order": {"agree": 3, "disagree": 0}, "mean_difference": -0.0333, "mean_absolute_difference_as_percent_of_the_mean_size": 0.3, "mean_absolute_difference_in_changes_between_members_as_percent_of_their_mean_size": 7.8}, "B2GP-PLYP-D3(BJ) against ωB97M-V": {"on_each_member's_sign": {"agree": 3, "disagree": 0}, "on_each_pair's_order": {"agree": 3, "disagree": 0}, "mean_difference": -0.113, "mean_absolute_difference_as_percent_of_the_mean_size": 1.1, "mean_absolute_difference_in_changes_between_members_as_percent_of_their_mean_size": 1.1}, "CCSD(T) against ωB97M-V": {"on_each_member's_sign": {"agree": 3, "disagree": 0}, "on_each_pair's_order": {"agree": 3, "disagree": 0}, "mean_difference": 0.01, "mean_absolute_difference_as_percent_of_the_mean_size": 0.1, "mean_absolute_difference_in_changes_between_members_as_percent_of_their_mean_size": 2.2}}}, {"quantity": "the threshold at 0 K of dissociative attachment, with the electron on what remains, in eV", "methods_and_checks": ["A threshold is the least energy that an electron has to bring for the parts at rest, with no barrier or resonance calculated, and a negative one means that the step gives out energy. Single points in PySCF, in a triple-zeta basis with diffuse functions (quadruple zeta for CCSD(T)), on ωB97X-D3(BJ) structures, with a shared spin–orbit shift and, unless the value is vertical, zero-point energy. A member may never have been made. Each ion has the lowest form that any start reached. Other isomers weren't searched for, and may lie lower. Thresholds of attachment aren't checked against measurements."], "members": [{"member": "e⁻ + InH3 → InH2⁻ + H", "ωB97M-V": 1.71, "PBE0-D3(BJ)": 1.59, "r²SCAN-D4": 1.62, "B2GP-PLYP-D3(BJ)": 1.63, "CCSD(T)": 1.63}, {"member": "e⁻ + InH2(OH) → InH(OH)⁻ + H", "ωB97M-V": 1.24, "PBE0-D3(BJ)": 1.16, "r²SCAN-D4": 1.18, "B2GP-PLYP-D3(BJ)": 1.14, "CCSD(T)": 1.18}, {"member": "e⁻ + InH(OH)2 → In(OH)2⁻ + H", "ωB97M-V": 0.53, "PBE0-D3(BJ)": 0.47, "r²SCAN-D4": 0.47, "B2GP-PLYP-D3(BJ)": 0.38, "CCSD(T)": 0.47}], "agreement": {"margin": 0.05, "all methods": {"on_each_member's_sign": {"agree": 3, "disagree": 0}, "on_each_pair's_order": {"agree": 3, "disagree": 0}}, "PBE0-D3(BJ) against ωB97M-V": {"on_each_member's_sign": {"agree": 3, "disagree": 0}, "on_each_pair's_order": {"agree": 3, "disagree": 0}, "mean_difference": -0.0867, "mean_absolute_difference_as_percent_of_the_mean_size": 7.5, "mean_absolute_difference_in_changes_between_members_as_percent_of_their_mean_size": 5.1}, "r²SCAN-D4 against ωB97M-V": {"on_each_member's_sign": {"agree": 3, "disagree": 0}, "on_each_pair's_order": {"agree": 3, "disagree": 0}, "mean_difference": -0.07, "mean_absolute_difference_as_percent_of_the_mean_size": 6.0, "mean_absolute_difference_in_changes_between_members_as_percent_of_their_mean_size": 2.5}, "B2GP-PLYP-D3(BJ) against ωB97M-V": {"on_each_member's_sign": {"agree": 3, "disagree": 0}, "on_each_pair's_order": {"agree": 3, "disagree": 0}, "mean_difference": -0.11, "mean_absolute_difference_as_percent_of_the_mean_size": 9.5, "mean_absolute_difference_in_changes_between_members_as_percent_of_their_mean_size": 5.9}, "CCSD(T) against ωB97M-V": {"on_each_member's_sign": {"agree": 3, "disagree": 0}, "on_each_pair's_order": {"agree": 3, "disagree": 0}, "mean_difference": -0.0667, "mean_absolute_difference_as_percent_of_the_mean_size": 5.7, "mean_absolute_difference_in_changes_between_members_as_percent_of_their_mean_size": 1.7}}}]}